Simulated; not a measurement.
{"formula": "Cs2Cd(SeO3)2", "space_group": "R-3m", "property": "elastic stiffness", "method": {"name": "r²SCAN, from the stresses under strains of about 1% with the atoms relaxed, at 0 K", "program": "dft", "known_error": "In our tests of r²SCAN on semiconductors and insulators without moments, the bulk modulus was typically 6% from the measured one (167 crystals), and the shear modulus 4%, mostly too high (57)."}, "notes": ["The constants are the independent ones, in Voigt's notation, with x along a and y in the plane of a and b.", "The first three moduli are a polycrystal's, as Hill's means of Reuss's and Voigt's bounds, and they give the sound speeds and the Debye temperature. The hydrostatic bulk modulus is a single crystal's, in the limit of zero pressure. The minimum conductivity is Cahill's estimate of what vibrations alone would carry in the same solid fully disordered, at high temperature, and isn't the crystal's.", "An elastically stable crystal can still have unstable vibrations.", "The remaining notes are on the crystal's structure and ground state.", "The gap in r²SCAN is typically 20 to 30% too narrow, by our tests."], "values": {"bulk_modulus_GPa": 43.3, "shear_modulus_GPa": 19.7, "young_modulus_GPa": 51.3, "poisson_ratio": 0.3, "elastically_stable": true, "elastic_constants_GPa": {"C11": 96.3, "C12": 43.5, "C13": 22.9, "C33": 49.4, "C44": 14.6, "C14": -5.1}, "density_g_per_cm3": 5.09, "hydrostatic_bulk_modulus_GPa": 39.9, "bulk_modulus_bounds_GPa": [39.9, 46.7], "shear_modulus_bounds_GPa": [18.1, 21.3], "universal_anisotropy_index": 1.1, "bulk_over_shear_modulus": 2.2, "young_moduli_along_x_y_z_GPa": [69.6, 69.6, 41.9], "linear_compressibilities_along_x_y_z_per_TPa": [4.52, 4.52, 16.0], "longitudinal_sound_speed_km_per_s": 3.7, "transverse_sound_speed_km_per_s": 1.97, "mean_sound_speed_km_per_s": 2.2, "debye_temperature_K": 246, "minimum_lattice_thermal_conductivity_W_per_m_K": 0.6}, "structure": {"cell": {"a": 5.837, "c": 20.978}, "sites": [["Cs", "6c", 0, 0, 0.1993], ["Cd", "3a", 0, 0, 0], ["Se", "6c", 0, 0, 0.3694], ["O", "18h", 0.1527, 0.8473, 0.5962]], "relaxed_in": "r²SCAN", "starting_structure": "a measured one from the Crystallography Open Database"}, "ground_state": {"method": "r²SCAN", "program": "dft", "energy_above_hull_meV_per_atom": 0, "magnetic_order": "none"}, "run_times": {"this_property": ["r²SCAN relaxation in a fixed cell for the elastic constants, 4 runs (11 atoms, 108 k-points, 5 steps): 11 to 19 s each on 16 vCPUs (AMD EPYC), summing to 55 s.", "r²SCAN relaxation in a fixed cell for the elastic constants (11 atoms, 108 k-points, 1 step): 11 s on 4 vCPUs (AMD EPYC).", "Together these used 15 vCPU-minutes."]}}